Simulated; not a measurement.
{"series": "Core levels after adsorption of the compounds SiX4 on bare W(110)", "what_changes": "the ligands", "about": "These values are gathered from the members' own records, and the series may have further members that aren't given here. A pair of members is compared in the methods that have both. The methods disagree on it if two put it in opposite orders, each by more than any stated margin, and it's otherwise too close to tell if one is within that margin. Signs are counted likewise. A percentage is null where the mean size is within the margin. Agreement between methods doesn't show that they're right.", "quantities": [{"quantity": "Si 2p3/2 binding energy from the Fermi level, in eV", "methods_and_checks": ["Plane-wave PAW DFT in VASP 6.6.1, as the difference of total energies with and without a core hole, corrected on a surface for the hole's periodic images. Each functional takes the same structure, which r²SCAN+rVV10 in our DFT code relaxed, mostly from a learned potential's proposal. Each element's binding energies are tied to one measured line, so the functionals' agreement on their size shows little, and it's their changes between members that test them. The runs have a frozen core, and on our test molecules r²SCAN's 2p shifts of Al, Si, P and S were on average 6 to 7% larger than all-electron PySCF's, by up to 0.6 eV, and some metals' were off by as large a share or more. A small shift whose initial- and final-state parts nearly cancel can be off by a larger one. A member with unlike atoms of an element gives the sort that its note names. Unless the quantity names an element, that atom can be of another element from one member to the next, as the one that binds comes first. Outside metals each face has its own zero, its vacuum level, so a change of binding energy between faces includes that of their potentials, and spectra wouldn't show it as it stands. Members can differ in their site and coverage, and their own records have the known errors."], "members": [{"member": "SiH4", "note": "2p3/2 of Si in SiH4, bonded to 4 H, and to 3 W of the surface; its own record has a doubt; its sort is unchecked against measurements", "r²SCAN": 100.18, "RPBE": 100.21, "PBEsol": 100.22}, {"member": "SiF4", "note": "2p3/2 of Si in SiF4, bonded to 4 F, and to W of the surface; its own record has a doubt; its sort is unchecked against measurements", "r²SCAN": 101.95, "RPBE": 101.89, "PBEsol": 101.86}, {"member": "SiCl4", "note": "2p3/2 of Si in SiCl4, bonded to 4 Cl; its sort is unchecked against measurements", "r²SCAN": 103.29, "RPBE": 102.98, "PBEsol": 102.98}, {"member": "Si(OEt)4", "note": "2p3/2 of Si in Si(OEt)4, bonded to 4 O, and to W of the surface; its own record has a doubt; its sort is unchecked against measurements", "r²SCAN": 101.67, "RPBE": 101.61, "PBEsol": 101.6}], "agreement": {"margin": 0.1, "all methods": {"on_each_member's_sign": {"agree": 4, "disagree": 0}, "on_each_pair's_order": {"agree": 6, "disagree": 0}}, "RPBE against r²SCAN": {"on_each_member's_sign": {"agree": 4, "disagree": 0}, "on_each_pair's_order": {"agree": 6, "disagree": 0}, "mean_difference": -0.1, "mean_absolute_difference_as_percent_of_the_mean_size": 0.1, "mean_absolute_difference_in_changes_between_members_as_percent_of_their_mean_size": 10.6}, "PBEsol against r²SCAN": {"on_each_member's_sign": {"agree": 4, "disagree": 0}, "on_each_pair's_order": {"agree": 6, "disagree": 0}, "mean_difference": -0.108, "mean_absolute_difference_as_percent_of_the_mean_size": 0.1, "mean_absolute_difference_in_changes_between_members_as_percent_of_their_mean_size": 11.1}}}, {"quantity": "shift of the named atom's line from the free molecule's, in eV", "methods_and_checks": ["Plane-wave PAW DFT in VASP 6.6.1, as the difference of total energies with and without a core hole, corrected on a surface for the hole's periodic images. Each functional takes the same structure, which r²SCAN+rVV10 in our DFT code relaxed, mostly from a learned potential's proposal. Each element's binding energies are tied to one measured line, so the functionals' agreement on their size shows little, and it's their changes between members that test them. The runs have a frozen core, and on our test molecules r²SCAN's 2p shifts of Al, Si, P and S were on average 6 to 7% larger than all-electron PySCF's, by up to 0.6 eV, and some metals' were off by as large a share or more. A small shift whose initial- and final-state parts nearly cancel can be off by a larger one. A member with unlike atoms of an element gives the sort that its note names. Unless the quantity names an element, that atom can be of another element from one member to the next, as the one that binds comes first. Outside metals each face has its own zero, its vacuum level, so a change of binding energy between faces includes that of their potentials, and spectra wouldn't show it as it stands. Members can differ in their site and coverage, and their own records have the known errors."], "members": [{"member": "SiH4", "note": "2p3/2 of Si in SiH4, bonded to 4 H, and to 3 W of the surface; counted from free SiH4's Si bonded to 4 H; its own record has a doubt; its sort is unchecked against measurements", "r²SCAN": -2.0, "RPBE": -2.21, "PBEsol": -1.96}, {"member": "SiF4", "note": "2p3/2 of Si in SiF4, bonded to 4 F, and to W of the surface; counted from free SiF4's Si bonded to 4 F; its own record has a doubt; its sort is unchecked against measurements", "r²SCAN": -5.01, "RPBE": -4.97, "PBEsol": -4.82}, {"member": "SiCl4", "note": "2p3/2 of Si in SiCl4, bonded to 4 Cl; counted from free SiCl4's Si bonded to 4 Cl; its sort is unchecked against measurements", "r²SCAN": -2.0, "RPBE": -2.24, "PBEsol": -2.09}, {"member": "Si(OEt)4", "note": "2p3/2 of Si in Si(OEt)4, bonded to 4 O, and to W of the surface; counted from free Si(OEt)4's Si bonded to 4 O; its own record has a doubt; its sort is unchecked against measurements", "r²SCAN": -0.92, "RPBE": -1.01, "PBEsol": -0.85}], "agreement": {"margin": 0.1, "all methods": {"on_each_member's_sign": {"agree": 4, "disagree": 0}, "on_each_pair's_order": {"agree": 5, "disagree": 0, "too_close_to_tell": 1}}, "RPBE against r²SCAN": {"on_each_member's_sign": {"agree": 4, "disagree": 0}, "on_each_pair's_order": {"agree": 5, "disagree": 0, "too_close_to_tell": 1}, "mean_difference": -0.125, "mean_absolute_difference_as_percent_of_the_mean_size": 5.8, "mean_absolute_difference_in_changes_between_members_as_percent_of_their_mean_size": 7.8}, "PBEsol against r²SCAN": {"on_each_member's_sign": {"agree": 4, "disagree": 0}, "on_each_pair's_order": {"agree": 5, "disagree": 0, "too_close_to_tell": 1}, "mean_difference": 0.0525, "mean_absolute_difference_as_percent_of_the_mean_size": 3.9, "mean_absolute_difference_in_changes_between_members_as_percent_of_their_mean_size": 7.1}}}, {"quantity": "shift from the substrate's own line, of a surface atom that the species has changed, in eV", "methods_and_checks": ["Plane-wave PAW DFT in VASP 6.6.1, as the difference of total energies with and without a core hole, corrected on a surface for the hole's periodic images. Each functional takes the same structure, which r²SCAN+rVV10 in our DFT code relaxed, mostly from a learned potential's proposal. Each element's binding energies are tied to one measured line, so the functionals' agreement on their size shows little, and it's their changes between members that test them. The runs have a frozen core, and on our test molecules r²SCAN's 2p shifts of Al, Si, P and S were on average 6 to 7% larger than all-electron PySCF's, by up to 0.6 eV, and some metals' were off by as large a share or more. A small shift whose initial- and final-state parts nearly cancel can be off by a larger one. A member with unlike atoms of an element gives the sort that its note names. Unless the quantity names an element, that atom can be of another element from one member to the next, as the one that binds comes first. Outside metals each face has its own zero, its vacuum level, so a change of binding energy between faces includes that of their potentials, and spectra wouldn't show it as it stands. Members can differ in their site and coverage, and their own records have the known errors."], "members": [{"member": "SiH4", "note": "4f7/2 of surface W bonded to H and 10 W, and to Si of the species; its own record has a doubt; its sort is unchecked against measurements", "r²SCAN": -0.31, "RPBE": -0.29, "PBEsol": -0.29}, {"member": "SiF4", "note": "4f7/2 of surface W bonded to 10 W, and to F of the species; its own record has a doubt; its sort is unchecked against measurements", "r²SCAN": 0.12, "RPBE": 0.12, "PBEsol": 0.12}, {"member": "SiCl4", "note": "4f7/2 of surface W bonded to 10 W, and to Cl of the species; its sort is unchecked against measurements", "r²SCAN": -0.19, "RPBE": -0.17, "PBEsol": -0.16}, {"member": "Si(OEt)4", "note": "4f7/2 of surface W bonded to 10 W, and to O of the species; its own record has a doubt; its sort is unchecked against measurements", "r²SCAN": -0.05, "RPBE": -0.04, "PBEsol": -0.03}], "agreement": {"margin": 0.1, "all methods": {"on_each_member's_sign": {"agree": 3, "disagree": 0, "too_close_to_tell": 1}, "on_each_pair's_order": {"agree": 6, "disagree": 0}}, "RPBE against r²SCAN": {"on_each_member's_sign": {"agree": 3, "disagree": 0, "too_close_to_tell": 1}, "on_each_pair's_order": {"agree": 6, "disagree": 0}, "mean_difference": 0.0125, "mean_absolute_difference_as_percent_of_the_mean_size": 7.5, "mean_absolute_difference_in_changes_between_members_as_percent_of_their_mean_size": 4.9}, "PBEsol against r²SCAN": {"on_each_member's_sign": {"agree": 3, "disagree": 0, "too_close_to_tell": 1}, "on_each_pair's_order": {"agree": 6, "disagree": 0}, "mean_difference": 0.0175, "mean_absolute_difference_as_percent_of_the_mean_size": 10.4, "mean_absolute_difference_in_changes_between_members_as_percent_of_their_mean_size": 6.3}}}]}